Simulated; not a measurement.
{"formula": "Ca2BiCrO6", "space_group": "Cmc2_1", "property": "a calculation that gave no result", "of": {"calculation": "magnetocrystalline anisotropy", "settings": {"functional": "r2SCAN", "self-consistent": false}}, "method": {"name": "magnetocrystalline anisotropy, for the crystal as relaxed in r²SCAN+U (U = 1 eV on Cr)", "program": "dft"}, "notes": ["The remaining notes are on the crystal's structure and ground state.", "r²SCAN+U can choose the wrong magnetic order, or give one to a crystal that really has none."], "caution": "The crystal's structure or ground state is in some doubt; see the notes after the results.", "structure": {"cell": {"a": 8.881, "b": 11.819, "c": 5.537}, "sites": [["Ca", "8b", 0.1955, 0.105, 0], ["Bi", "4a", 0, 0.4088, 0.0163], ["Cr", "4a", 0, 0.1851, 0.4521], ["O", "4a", 0, 0.0508, 0.3339], ["O", "4a", 0, 0.1827, 0.758], ["O", "8b", 0.1519, 0.4951, 0.7538], ["O", "8b", 0.1526, 0.2484, 0.3246]], "relaxed_in": "r²SCAN+U (U = 1 eV on Cr)", "starting_structure": "a calculated one from the Open Quantum Materials Database"}, "ground_state": {"method": "r²SCAN+U", "program": "dft", "energy_above_hull_meV_per_atom": 0, "magnetic_order": "ferromagnetic", "kind_of_order_is_decided_in_this_method": false}, "notes_on_the_results": {"notes": ["The anisotropy is not settled, since the spins' response to spin–orbit coupling comes out unstable in second variation. Self-consistent runs, which don't need that response, weren't made. An unstable response may be the method's fault, or the calculated collinear order may be no minimum.", "The remaining notes are on the crystal's structure and ground state.", "The magnetic order is undecided, since the lowest states are too close to rank with confidence.", "The gap depends on the order: in r²SCAN+U and on the same k-points, another state, with opposed spins and no net moment, has a gap that is 0.06 eV wider.", "In our tests on oxides of tetravalent or pentavalent Cr, so narrow a gap in r²SCAN with a U was typically a quarter of HSE06's. So it may be several times too narrow, though the only one that we could set against measurement was too wide."]}, "run_times": {"this_calculation": ["r²SCAN single point with force-theorem magnetic anisotropy, stopped by an error, 3 runs (20 atoms, 54 k-points, spin-polarised): 65 s to 1.9 min each on 16 vCPUs (AMD EPYC), summing to 4.3 min.", "r²SCAN single point (20 atoms, 54 k-points, spin-polarised): 85 s on 4 vCPUs (AMD EPYC).", "pymatgen, Ewald sums of magnetic dipoles: 1 s on 4 vCPUs (AMD EPYC).", "Together these used 75 vCPU-minutes."]}}